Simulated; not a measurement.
{"formula": "Mn10CuGe5", "space_group": "I422", "property": "relaxed structure and formation energy", "method": {"name": "r²SCAN", "program": "dft", "known_error": "On magnetic metals in our tests, it missed measured formation enthalpies by 0.08 eV per atom and volumes by 2% on average. Its competing phases and elements may have used any of our builds. Put on one zero, their energies agreed within 0.13 meV per atom in nine of ten, but about one magnetic run in fifty ended in another state."}, "notes": ["A learned potential took the relaxation's first steps, and DFT finished it. No distortion of lower symmetry was looked for, except any that an order of spins or orbitals brings, so the crystal may be unstable against one.", "The hull is built from a list of measured and predicted phases of these elements, in the same method. Most of those were relaxed by a learned potential and then loosely by DFT, which in a few left the potential's cell as it was.", "In our tests the cohesive energies of 22 transition metals missed by 0.4 eV per atom on average, and a compound carries its elements' errors in proportion.", "The states at the Fermi level are averaged over about 0.1 eV.", "A label such as Mn1 counts that element's sites, in the structure's order.", "The formation energy is relative to antiferromagnetic δ-Mn (lower in r²SCAN than its usual form), fcc Cu and diamond Ge.", "Our list of phases has no other structure of this formula, so none was compared.", "The relaxed crystal is itself among the listed phases, one from the Materials Project.", "A non-collinear magnetic order, of which none was calculated, may be lower.", "r²SCAN can give a metal moments that are too large, or that the real one lacks, and can choose the wrong order.", "r²SCAN's large moments on Mn made several metals' volumes over 5% too large in our tests."], "structure": {"cell": {"a": 9.574, "c": 5.019}, "sites": [["Mn", "4c", 0, 0.5, 0], ["Mn", "16k", 0.0739, 0.2229, 0.2477], ["Cu", "2a", 0, 0, 0], ["Ge", "2b", 0, 0, 0.5], ["Ge", "8j", 0.1638, 0.6638, 0.25]], "relaxed_in": "r²SCAN", "before_relaxation": {"source": "a calculated one from the Alexandria database", "space_group": "I422", "cell": {"a": 9.396, "c": 4.799}, "sites": [["Mn", "4c", 0, 0.5, 0], ["Mn", "16k", 0.0783, 0.225, 0.2533], ["Cu", "2a", 0, 0, 0], ["Ge", "2b", 0, 0, 0.5], ["Ge", "8j", 0.162, 0.662, 0.25]]}}, "values": {"formation_energy_eV_per_atom": -0.159, "energy_above_hull_meV_per_atom": 21, "cohesive_energy_eV_per_atom": 3.63, "band_gap_eV": 0.0, "states_at_fermi_level_per_eV_per_atom": 0.33, "unenhanced_sommerfeld_coefficient_mJ_per_K2_per_mol_of_atoms": 0.79, "density_g_per_cm3": 7.05, "volume_Å3_per_atom": 14.38, "magnetic_order": "antiferromagnetic", "kind_of_order_is_decided_in_this_method": true, "net_moment_μB_per_formula_unit": 0.0, "dimensions_of_bonding": 3, "is_polar": false, "nearest_neighbours_Å": {"Cu–Ge": 2.51, "Mn–Mn": 2.51, "Mn–Ge": 2.52}, "neighbours": {"Mn1": "10 Mn (2 at 2.51, 4 at 3.01 and 4 at 3.02 Å) and 4 Ge at 2.55 Å", "Mn2": "5 Ge at 2.52 to 2.88 Å, 1 Cu at 2.57 Å and 5 Mn at 2.75 to 3.02 Å", "Cu": "2 Ge at 2.51 Å and 8 Mn at 2.57 Å", "Ge1": "2 Cu at 2.51 Å and 8 Mn at 2.58 Å", "Ge2": "10 Mn at 2.52 to 2.88 Å"}, "shortest_distances_of_other_pairs_Å": {"Ge–Ge": 3.43}, "lowest_mixture_of_other_formulas": [{"formula": "Mn5Ge3", "space_group": "P6_3/mcm", "share_of_atoms": 0.824, "formation_energy_eV_per_atom": -0.193, "structure_is_from": "the Materials Project"}, {"formula": "Mn2Cu", "space_group": "I4/mmm", "share_of_atoms": 0.154, "formation_energy_eV_per_atom": -0.118, "structure_is_from": "our own calculations"}, {"formula": "Mn2Cu3Ge", "space_group": "P6_3/mmc", "share_of_atoms": 0.022, "formation_energy_eV_per_atom": -0.117, "structure_is_from": "the Materials Project"}], "energy_above_that_mixture_meV_per_atom": 21}, "run_times": {"relaxation_and_ground_state": ["The learned potential PET-OMat, first guess at the structure, which DFT may not use (16 atoms): 15 s on 4 vCPUs (Intel Xeon).", "r²SCAN single point, 4 runs (16 atoms, spin-polarised): from 32 s (45 k-points) to 90 s (192 k-points, light settings) on 4 vCPUs (Intel Xeon), summing to 4.1 min.", "r²SCAN single point, 83 runs (spin-polarised): from 20 s (16 atoms, 180 k-points, light settings) to 2.8 min (16 atoms, 384 k-points) on 16 vCPUs, summing to 72 min.", "r²SCAN relaxation, 5 runs (spin-polarised): from 43 s (32 atoms, 80 k-points, 6 steps) to 96 s (16 atoms, 160 k-points, 5 steps) on 16 vCPUs, summing to 6.1 min.", "r²SCAN single point with band energies (32 atoms, 192 k-points, bands at 72 k-points, spin-polarised): 2.9 min on 16 vCPUs (Intel Xeon).", "Together these used 22 vCPU-hours."]}}